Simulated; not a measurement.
{"formula": "Mg3ZnSn3", "space_group": "Cmmm", "property": "optical response and colour of a metal", "method": {"name": "r²SCAN", "program": "dft", "known_error": "In our tests on 21 metals, its reflectance near 633 nm missed the measured one by 4 percentage points in the median, but by 19 to 28 in copper, TiN and AuAl₂, and in an earlier test by 38 in VN."}, "notes": ["The spectrum is that of independent particles, without local fields or spin–orbit coupling. The free electrons' damping isn't calculated, but taken as 0.1 eV. The transitions between bands are smeared by 0.1 eV, and their lifetimes, which would smooth peaks and dips, are left out.", "A reflectance is a flat surface's at normal incidence, and the colour is that of its mirror reflection in daylight. They and ε are means over polarisations. The film is free-standing and has that mean ε, and the sunlight is AM1.5G. The sphere is far smaller than the wavelength, and a value for a range is a mean over photon energy.", "The lowest plasmon is taken as the first energy at which ε₁ rises through zero with an ε₂ under 2, or under 5 if that zero is sharp. The strongest peak of energy loss can lie far higher. Over 8 eV ε₁ often grazes zero, so the plasmon can be many eV wide, and another zero could have counted. Its energy hasn't been tested against measurement.", "The remaining notes are on the crystal's structure and ground state.", "r²SCAN puts grey tin, the reference for Sn, about 0.1 eV per atom too far below white tin, the metal (against the real difference in Mehl et al., arXiv:2010.07168). So a metal's formation energy can be about 0.1 eV too high for each Sn atom, as our fit to measured intermetallics also finds, with a wide scatter. That changes its energy above the hull only where elemental Sn is a competing phase."], "values": {"unscreened_plasma_energy_of_free_electrons_eV": 6.85, "least_unscreened_plasma_energy_over_polarisations_eV": 6.63, "polarisation_of_plasmon_and_onset": "none, as they are those of the mean ε", "lowest_plasmon_eV": 12.8, "interband_onset_eV": null, "reflectance_percent": {"450 nm": 70, "550 nm": 68, "633 nm": 76, "650 nm": 79}, "permittivity_at_633_nm": {"ε1": -19, "ε2": 12}, "interband_ε2": {"0.5 eV": 127, "0.75 eV": 43, "1 eV": 41, "1.25 eV": 31, "1.5 eV": 20, "2 eV": 11, "3 eV": 9.2, "5 eV": 3.3}, "plasmonic_quality_−ε1/ε2_at_633_nm": 1.6, "colour_CIELAB": {"L*": 86, "a*": 4, "b*": -1, "C*": 4}, "sunlight_absorbed_by_an_opaque_piece_percent": 20, "daylight_through_a_10_nm_film_percent": 25, "width_of_hyperbolic_range_eV": 0.0, "absorption_of_a_small_sphere_in_water_um2_per_um3": {"400 to 700 nm": 14, "700 to 1350 nm": 2.0}, "mean_interband_ε2_from_800_to_2500_nm": 43}, "structure": {"cell": {"a": 8.794, "b": 9, "c": 8.261}, "sites": [["Mg", "4k", 0, 0, 0.2156], ["Mg", "8m", 0.25, 0.25, 0.2347], ["Zn", "4i", 0, 0.2593, 0], ["Sn", "4g", 0.2896, 0, 0], ["Sn", "4h", 0.258, 0, 0.5], ["Sn", "4j", 0, 0.249, 0.5]], "relaxed_in": "r²SCAN", "starting_structure": "a calculated one from the Alexandria database"}, "ground_state": {"method": "r²SCAN", "program": "dft", "energy_above_hull_meV_per_atom": 151, "magnetic_order": "none"}, "notes_on_the_results": {"notes": ["The free electrons' plasma energy is 6.85 eV (6.9 along a, 7.0 along b and 6.6 along c). With the transitions between bands, the lowest plasmon lies at 12.80 eV, where the mean ε₁ rises through zero and ε₂, with the free electrons' part, is 0.19.", "Up to 8 eV, the mean ε₂ of the transitions between bands has a local peak of 15 at 2.4 eV. It is already over 1 at 0.3 eV, the lowest energy that is looked at, so no onset is given. A clear window, in which it stays under 1 just above the plasmon, is looked for only where the plasmon lies under 5 eV.", "At 633 nm, by axis, ε is −23 + 12i along a, −26 + 15i along b and −6.6 + 8.1i along c. Depending on the polarisation, it reflects 83% along a, 84% along b and 61% along c, a contrast of 23 points.", "The absorption of a small sphere of it in water has no strong, clear peak between 0.5 and 5 eV, but rises to 82 μm² per μm³ by 5 eV. The sphere's plasmon needs ε₁ near −3.5 and a small ε₂."]}, "run_times": {"this_property": ["r²SCAN single point with independent-particle optics (14 atoms, 192 k-points, 48-point k-mesh for the optics, 178 bands, k·p interpolation between the k-points): 5.3 min on 4 vCPUs (Intel Xeon)."]}}